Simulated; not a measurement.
{"formula": "K2MgWO2(PO4)2", "space_group": "P4_12_12", "property": "electric field gradients and quadrupole couplings", "method": {"name": "r²SCAN", "program": "dft", "known_error": "In our tests on 74 crystals, 83 quadrupole couplings of various elements lay typically 10% from the measured ones, and within 25% four times in five, though small ones can be far off."}, "notes": ["The gradients are for atoms at rest. Vzz is the tensor's principal value of largest size. A coupling is the size of eQVzz/h, for the isotope's tabulated quadrupole moment Q (Stone, IAEA, INDC(NDS)-0833, 2021). A site's number counts its element's sites in the structure's order.", "Spin–orbit coupling is left out, which can move the gradients at and beside W. In our tests it moved some heavy elements' by next to nothing, and Bi's in Bi₂Se₃ by over half.", "We haven't compared a gradient at W with measurement, so the known error doesn't cover it.", "The remaining notes are on the crystal's structure and ground state.", "In a wide-gap oxide of Ti, V, Nb, Ta, Mo or W, the gap in r²SCAN is typically 0 to 15% below the measured edge of absorption, by our tests."], "caution": "Some of these results are doubtful; see the notes after them.", "values": {"sites": {"K": {"Vzz_1e21_V_per_m2": -3.33, "asymmetry": 0.55, "isotope": "39K", "quadrupole_coupling_size_MHz": 4.85, "highest_NQR_line_MHz": 2.55}, "Mg": {"Vzz_1e21_V_per_m2": -0.72, "asymmetry": 0.73, "Vzz_axis": "at 42° to its shortest bond (to O)", "isotope": "25Mg", "quadrupole_coupling_size_MHz": 3.48, "highest_NQR_line_MHz": 0.963}, "W": {"Vzz_1e21_V_per_m2": 23.2, "asymmetry": 0.65}, "P": {"Vzz_1e21_V_per_m2": 3.41, "asymmetry": 0.81}, "O1": {"Vzz_1e21_V_per_m2": 3.96, "asymmetry": 0.15, "isotope": "17O", "quadrupole_coupling_size_MHz": 2.45, "highest_NQR_line_MHz": 0.731}, "O2": {"Vzz_1e21_V_per_m2": 8.28, "asymmetry": 0.26, "isotope": "17O", "quadrupole_coupling_size_MHz": 5.13, "highest_NQR_line_MHz": 1.52}, "O3": {"Vzz_1e21_V_per_m2": 10.4, "asymmetry": 0.2, "isotope": "17O", "quadrupole_coupling_size_MHz": 6.46, "highest_NQR_line_MHz": 1.92}, "O4": {"Vzz_1e21_V_per_m2": 9.67, "asymmetry": 0.16, "isotope": "17O", "quadrupole_coupling_size_MHz": 5.99, "highest_NQR_line_MHz": 1.79}, "O5": {"Vzz_1e21_V_per_m2": 8.37, "asymmetry": 0.15, "isotope": "17O", "quadrupole_coupling_size_MHz": 5.18, "highest_NQR_line_MHz": 1.55}}}, "structure": {"cell": {"a": 9.192, "c": 10.761}, "sites": [["K", "8b", 0.0009, 0.2869, 0.0427], ["Mg", "4a", 0.3632, 0.3632, 0], ["W", "4a", 0.8879, 0.8879, 0], ["P", "8b", 0.1708, 0.3235, 0.747], ["O", "8b", 0.0023, 0.9549, 0.1183], ["O", "8b", 0.0085, 0.3142, 0.7674], ["O", "8b", 0.0132, 0.7166, 0.9728], ["O", "8b", 0.2206, 0.2421, 0.6281], ["O", "8b", 0.2356, 0.7565, 0.1071]], "relaxed_in": "r²SCAN", "starting_structure": "a calculated one from the Materials Cloud three-dimensional crystals database, as copied in the data set Massive Atomic Diversity"}, "ground_state": {"method": "r²SCAN", "program": "dft", "energy_above_hull_meV_per_atom": 0, "magnetic_order": "none"}, "notes_on_the_results": {"notes": ["Where the asymmetry is near 1, Vzz's sign and axis say little."]}, "run_times": {"this_property": ["r²SCAN single point with electric field gradients (64 atoms, 54 k-points): 41 s on 16 vCPUs (Intel Xeon)."]}}